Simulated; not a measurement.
{"fragment": "Si2Cl6", "formula": "Si2Cl6", "face": "NiSi(111)", "about": "Part of a network of reactions for the thermal atomic layer deposition of NiSi on itself. The slab was cut from the crystal at rev-vdW-DF2's lattice (a = 5.156, b = 3.364, c = 5.600 Å), and is 8.2 Å thick, with its lowest 57% of atoms held and Ni and Si outermost. In rev-vdW-DF2 it had the lowest surface energy, by only 1 to 3%, of 39 endings of 9 low-index faces that aren't polar, each in its smallest cell, at chemical potentials midway between those of the film's equilibria with its two neighbouring solids. In rev-vdW-DF2's tests of this slab with Cl, CO and an adatom, a finer k-mesh than the energies' moved an energy of adsorption by up to 0.01 eV (0.8%), a wider cell (where the site was the same) by 0.009 eV (0.7%), and more held layers by 0.03 eV (2.3%), where the percentages are of those energies' mean size.", "method": "Plane-wave PAW DFT. rev-vdW-DF2 made the structures and vibrations, from starts that learned potentials proposed, and r²SCAN+rVV10, optB88-vdW and RPBE are single points on those structures. optB88-vdW is close kin to rev-vdW-DF2, so their agreement shows little, and RPBE has no dispersion, so it binds large fragments too weakly. A star marks what is adsorbed. Each fragment is alone in its cell on a clean face, where a film that grows is crowded and rough. Energies are electronic, with no zero-point energy unless they say so. The slab is Ni42Si48, with its lowest 51 atoms held, in a cell of 1.16 nm² by 27.5 Å, with a dipole correction. Its k-mesh is 2×2 shifted for structures and 3×3 shifted for energies, which are extrapolated from a Gaussian smearing of 0.2 eV. Each energy had a search for lower electronic states. rev-vdW-DF2's also tested for a magnet, and the other methods have spin only where it found one. Free molecules and solids were relaxed in rev-vdW-DF2 too, in cells and meshes of their own, and each method has one cutoff for them and the slab. Atoms count as bonded within 1.22 times the sum of their covalent radii plus 0.1 Å, and hollows of different stacking aren't told apart. Wavenumbers are with the slab held still, so by the reduced mass the stretch of a bond to one of its atoms is too low, by up to about half where that atom is much the lighter.", "search": "The learned potential PET-MAD relaxed 112 starts, which were made by bringing the free molecule down onto the face, so a form that lies behind a barrier isn't among them. It then tried 96 changes to the lowest. Another learned potential relaxed 144 more starts. DFT relaxed 5 of the proposed structures.", "known_errors": ["Against 9 binding energies of H, O and small molecules on Ru, Rh and Ir, derived from measurements, the mean absolute error was 0.33 eV (29% of the mean size) in rev-vdW-DF2, 0.49 (43%) in r²SCAN+rVV10, 0.33 (29%) in optB88-vdW and 0.29 (25%) in RPBE. In rev-vdW-DF2, all of them were too strong. RPBE's error is mostly that of NH₃ and two alkanes, which it binds too weakly or not at all. In rev-vdW-DF2, 7 differences between them of over 0.2 eV (0.61 on average) were 25% off, and 100% had the right sign. So rev-vdW-DF2 missed our pass mark (0.2 eV and 25%, with differences under 50% off and 85% right in sign). Trends between faces are barely tested. No measured case had a halogen, a precursor or a large ligand, or was on Mo or a compound.", "A random 75 early fragments were searched again, about three times as hard and from another seed. In rev-vdW-DF2 that found a state over 0.1 eV lower (3% of a mean formation energy) in 6 of them, by at most 0.8 eV. The larger ones among them had had about 50 to 65 starts on PET-MAD, where later ones have 112."], "adsorption_energy_eV": {"reaction": "Si2Cl6(g) → Si2Cl6*", "rev-vdW-DF2": -0.54, "r²SCAN+rVV10": -0.58, "optB88-vdW": -0.71, "RPBE": 0.39, "range": "1.10 eV, 198% of their mean size (0.17 eV without RPBE)", "signs": "differ, but only by RPBE's"}, "formation_energy_eV": {"reaction": "6 HCl(g) + 2 SiH4(g) → Si2Cl6* + 7 H2(g)", "rev-vdW-DF2": -5.29, "r²SCAN+rVV10": -5.5, "optB88-vdW": -5.62, "RPBE": -3.62, "range": "2.00 eV, 40% of their mean size (0.33 eV without RPBE)", "signs": "agree"}, "desorption": {"about": "Whole, by detailed balance with an ideal gas, assuming that every collision sticks with no barrier, on 15 sites a nm². It may react sooner. The adsorbate's atoms vibrate harmonically on a rigid slab, with imaginary modes and those under 50 cm⁻¹ raised to that, which understates the entropy of what is loosely bound.", "°C": [200, 300, 400], "rev-vdW-DF2_zero_point_change_on_adsorbing_eV": 0.02, "free_energy_of_adsorption_at_10_Pa_eV": {"rev-vdW-DF2": [0.77, 1.02, 1.28], "r²SCAN+rVV10": [0.73, 0.99, 1.24], "optB88-vdW": [0.6, 0.86, 1.11]}, "log10_rate_constant_per_s": {"rev-vdW-DF2": [11.8, 12.6, 13.2], "r²SCAN+rVV10": [11.5, 12.3, 12.9], "optB88-vdW": [10.1, 11.2, 11.9], "range": [1.7, 1.4, 1.3]}, "unbound_at_this_structure_or_too_weakly_bound_for_a_rate_in": ["RPBE"]}, "in_rev-vdW-DF2": {"bonded": "no bond to the slab", "bonds_to_the_slab_Å": "none, and the nearest contact is 3.42 Å", "own_bonds_Å": {"Cl1–Si2": 2.05, "Si2–Cl3": 2.05, "Si2–Cl4": 2.05, "Si2–Si5": 2.37, "Si5–Cl6": 2.06, "Si5–Cl7": 2.05, "Si5–Cl8": 2.05}, "bader_charge_e": -0.07, "bader_charges_e": {"Cl1": -0.73, "Si2": 2.15, "Cl3": -0.73, "Cl4": -0.71, "Si5": 2.13, "Cl6": -0.73, "Cl7": -0.71, "Cl8": -0.73}, "work_function_eV": {"clean": 4.92, "with_it": 4.77}, "largest_move_of_a_slab_atom_Å": 0.04, "wavenumbers_cm-1": "4 11 13 25 27 35 39 69 74 113 117 126 161 168 195 198 226 325 428 551 559 570 580 583", "structure_Å": "Cl1 0.00 0.00 2.90; Si2 -1.62 -0.37 4.11; Cl3 -2.55 -2.10 3.50; Cl4 -0.95 -0.60 6.03; Si5 -3.14 1.43 4.06; Cl6 -4.72 1.07 2.79; Cl7 -3.90 1.71 5.94; Cl8 -2.17 3.13 3.44"}, "run_times": ["a search for a fragment's poses with the learned potential PET-MAD (98 atoms): 642 s on 16 vCPUs (AMD EPYC).", "relaxations with a learned potential, and not DFT (98 atoms): 9 s on one shared H100.", "rev-vdW-DF2 relaxation of a slab, 6 runs (90 to 98 atoms): 40 to 404 s each on 16 vCPUs (AMD EPYC).", "rev-vdW-DF2 single point on a slab, with a search for lower electronic states, 3 runs (90 to 98 atoms): 25 to 430 s each on 16 vCPUs (AMD EPYC).", "r²SCAN+rVV10 single point on a slab, with a search for lower electronic states, 2 runs (90 to 98 atoms): 171 to 217 s each on 16 vCPUs (AMD EPYC).", "optB88-vdW single point on a slab, with a search for lower electronic states, 2 runs (90 to 98 atoms): 38 to 75 s each on 16 vCPUs (AMD EPYC).", "RPBE single point on a slab, with a search for lower electronic states, 2 runs (90 to 98 atoms): 40 to 70 s each on 16 vCPUs (AMD EPYC).", "rev-vdW-DF2 force constants of an adsorbate by finite differences in the DFT code, 2 runs (98 atoms): 565 to 583 s each on 16 vCPUs (AMD EPYC)."]}